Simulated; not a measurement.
{"formula": "Rh2VIn", "space_group": "P4/mmm", "property": "magnetic ordering temperature, exchange couplings and magnons", "method": {"name": "r²SCAN linear response, with a classical Monte Carlo", "program": "The DFT code and UppASD 6.0.2"}, "notes": ["The spins are turned slightly, with all the electrons free to relax, and the energy is mapped on E = −Σ J e·e over pairs of unit vectors, so a positive J favours parallel spins.", "The model leaves out anisotropy, which can hold a collinear order against a small gain.", "The Curie–Weiss temperature is much rougher than an ordering temperature, and can have the wrong sign where couplings compete.", "A coupling's neighbours are the number of such pairs that an atom of its first site has, on average.", "The remaining notes are on the crystal's structure and ground state.", "r²SCAN can give a metal moments that are too large, or that the real one lacks, and can choose the wrong order."], "caution": "Some of these results are doubtful; see the notes after them.", "values": {"neel_temperature_K": null, "mean_field_temperature_K": null, "curie_weiss_temperature_K": 286, "model_keeps_the_order": false, "magnon_bandwidth_meV": null, "mean_spins_with_what_they_induce_μB": {"V": 1.01}, "chief_couplings": [{"pair": "V–V", "distance_Å": 2.91, "neighbours": 1, "spins": "parallel", "J_meV": 44.0}, {"pair": "V–V", "distance_Å": 2.91, "neighbours": 2, "spins": "parallel", "J_meV": 19.1}, {"pair": "V–V", "distance_Å": 2.91, "neighbours": 1, "spins": "opposed", "J_meV": 2.7}, {"pair": "V–V", "distance_Å": 4.11, "neighbours": 2, "spins": "parallel", "J_meV": 2.7}, {"pair": "V–V", "distance_Å": 4.11, "neighbours": 2, "spins": "opposed", "J_meV": 1.3}, {"pair": "V–V", "distance_Å": 5.82, "neighbours": 2, "spins": "parallel", "J_meV": 2.1}, {"pair": "V–V", "distance_Å": 5.82, "neighbours": 2, "spins": "opposed", "J_meV": -1.8}, {"pair": "V–V", "distance_Å": 6.5, "neighbours": 2, "spins": "parallel", "J_meV": -1.5}, {"pair": "V–V", "distance_Å": 6.5, "neighbours": 4, "spins": "opposed", "J_meV": -1.0}, {"pair": "V–V", "distance_Å": 6.5, "neighbours": 2, "spins": "opposed", "J_meV": -0.1}, {"pair": "V–V", "distance_Å": 7.12, "neighbours": 2, "spins": "parallel", "J_meV": -2.4}, {"pair": "V–V", "distance_Å": 8.22, "neighbours": 4, "spins": "parallel", "J_meV": -0.49}, {"pair": "V–V", "distance_Å": 8.22, "neighbours": 4, "spins": "opposed", "J_meV": 0.46}, {"pair": "V–V", "distance_Å": 8.22, "neighbours": 4, "spins": "opposed", "J_meV": 0.33}]}, "structure": {"cell": {"a": 2.909, "c": 7.116}, "sites": [["Rh", "2g", 0, 0, 0.2244], ["V", "1c", 0.5, 0.5, 0], ["In", "1d", 0.5, 0.5, 0.5]], "relaxed_in": "r²SCAN", "starting_structure": "a calculated one from the Alexandria database"}, "ground_state": {"method": "r²SCAN", "program": "dft", "energy_above_hull_meV_per_atom": 20, "magnetic_order": "antiferromagnetic"}, "notes_on_the_results": {"notes": ["With all its spins parallel, the crystal lies 12 meV per spin above this order in r²SCAN, which is far more than in the model. So its spins don't follow the model, and none of these values can be relied on.", "In this calculation it is a metal.", "All of one atom's couplings add up to: V +84.9 meV. In such a sum each counts as positive where it favours this order. The model fades them out between 12 and 24 Å, and each sum is of the faded ones, though the chief couplings are given whole. Pairs that the crystal's symmetry relates have different couplings in this order, which no Heisenberg model on a rigid lattice would give. One cause may be that the order strains the cell, so that the pairs' lengths differ from those listed by up to 0.19 Å. The couplings are therefore averaged, and then add up to: V +39.9 meV. In the model, parallel spins lie 17 meV per spin below this order, with the structure held.", "Cooled in UppASD, the model ends in a spiral or canted state, 25 meV per spin below this order. That gain is 55.3% of the cooled state's energy. In that state the V–V pairs at 2.91 Å that are opposed in this order have a mean cosine of +0.98, and the V–V pairs at 6.50 Å that are opposed in this order have a mean cosine of +0.92. That is for the averaged couplings. With those that were calculated, a small turn lowers this order's energy markedly, so a canted state or another order may lie lower.", "In a classical Monte Carlo (UppASD) the cooled state orders at 178 K, against 345 K in mean field. Since that state isn't the collinear order that was calculated, neither of its temperatures is given as a value. Couplings from small turns may not hold so far from the calculated order, so they suggest only that turning some spins would lower it. Moments this small change their size as they turn, which the model leaves out, so the temperatures may be wrong by a factor of two or more.", "The response is on a k-mesh of 595 points, with a smearing of 0.1 eV.", "A metal's distant couplings converge slowly. In our test on 142 metals of up to 16 atoms, by the force theorem, a k-mesh 1.5 times as fine, with the couplings faded out by 36 Å, changed the mean-field temperature by a median 1%. It changed those stiffnesses and magnon speeds that we would give as values by a median 3%, and one in ten by over 14%, and it reversed the order's stability against small turns in 9 of the metals.", "The remaining notes are on the crystal's structure and ground state.", "In its magnetic order, a distortion shifts atoms by up to 0.09 Å, which is averaged out in the structure that is given."]}, "run_times": {"this_property": ["r²SCAN single point (16 atoms, 72 k-points, spin-polarised, light settings): 19 s on 4 vCPUs (AMD EPYC).", "r²SCAN single point with exchange couplings (16 atoms, 595 k-points, spin-polarised): 30 min on 16 vCPUs (Intel Xeon).", "UppASD, classical Heisenberg Monte Carlo temperature scan with the model's ground state (4 spins and 1,932 couplings per cell, supercells of some thousands of spins): 65 min on 2 vCPUs (AMD EPYC).", "Together these used 10 vCPU-hours."]}}